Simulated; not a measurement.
{"series": "on several surfaces: first AlH₃(NMe₃) binds at X–H and loses H as H₂; and in this step NH₃ replaces the grafted group's H with NH₂, releasing H₂", "what_changes": "the surface", "about": "These values are gathered from the members' own records, and the series may have further members that aren't given here. A pair of members is compared in the methods that have both. The methods disagree on it if two put it in opposite orders, each by more than any stated margin, and it's otherwise too close to tell if one is within that margin. Signs are counted likewise. A percentage is null where the mean size is within the margin. Agreement between methods doesn't show that they're right.", "quantities": [{"quantity": "the barrier from the lowest earlier minimum on the surface to the saddle, in eV", "methods_and_checks": ["Plane-wave PAW DFT on slabs in VASP 6.6.1, with no zero-point terms. A learned potential proposed the structures, r²SCAN+rVV10 converged them, and any other method is a single point on those. This sort of step missed our check against measurements. Against 4 measured apparent activation energies, of silanes with silica's OH and of water with Al–CH₃, with zero-point terms added, r²SCAN+rVV10 was off by 0.27 eV on average (31% of their mean size), and too low in 2. On the same structures the error was 0.26 eV (30%) in HSE06-D3(BJ), 0.28 eV (33%) in rev-vdW-DF2, 0.48 eV (56%) in RPBE. Of 5 differences over 0.3 eV between those cases, r²SCAN+rVV10 had the right sign in 3, and was off by 0.45 eV (55%) on average. One reference was measured in supercritical CO₂, and one is our slope through two measured rates. No barrier of a metal precursor, or on a nitride, was checked. As a rough test of energies, one molecule's ligand exchanges in r²SCAN+rVV10 released this share of a whole cycle's measured heat, which includes the film's condensation: 72% for Al₂O₃. These checks, and any counts of repeated searches, are from calculations in our DFT code, another code. On our DFT code's structures for 81 cases, VASP's barriers and energies differed from that code's by a mean 0.016 eV in r²SCAN+rVV10 (1.4% of their mean size), by 0.009 eV or less in HSE06-D3(BJ) and RPBE (under 1%), and by 0.031 eV in rev-vdW-DF2 (3%). In the 38 quickest of 64 cases that were repeated whole, r²SCAN+rVV10's values differed by a median 0.013 eV (1%). But three of those searches ended with another path or site, and had values up to fourfold, or 1.5 eV, apart. RPBE has no dispersion term, so can put a state that dispersion binds, as it does a large adsorbed molecule, far too high. The methods' agreement is therefore also counted without it."], "members": [{"member": "AlN(10-10), with one NH₂ on each top Al and one H on each top N", "note": "Its own record lists a doubt.", "r²SCAN+rVV10": 0.77, "HSE06-D3(BJ)": 0.73, "rev-vdW-DF2": 0.67, "RPBE": 0.44}, {"member": "α-cristobalite SiO₂(101) with 4.9 single silanols per nm²", "note": "Its own record lists a doubt.", "r²SCAN+rVV10": 0.47, "HSE06-D3(BJ)": 0.5, "rev-vdW-DF2": 0.48, "RPBE": 0.6}], "agreement": {"margin": 0.03, "all methods but RPBE": {"on_each_member's_sign": {"agree": 2, "disagree": 0}, "on_each_pair's_order": {"agree": 1, "disagree": 0}}, "all methods": {"on_each_member's_sign": {"agree": 2, "disagree": 0}, "on_each_pair's_order": {"agree": 0, "disagree": 1}}, "HSE06-D3(BJ) against r²SCAN+rVV10": {"on_each_member's_sign": {"agree": 2, "disagree": 0}, "on_each_pair's_order": {"agree": 1, "disagree": 0}, "mean_difference": -0.005, "mean_absolute_difference_as_percent_of_the_mean_size": 5.6, "mean_absolute_difference_in_changes_between_members_as_percent_of_their_mean_size": 23.3}, "rev-vdW-DF2 against r²SCAN+rVV10": {"on_each_member's_sign": {"agree": 2, "disagree": 0}, "on_each_pair's_order": {"agree": 1, "disagree": 0}, "mean_difference": -0.045, "mean_absolute_difference_as_percent_of_the_mean_size": 8.9, "mean_absolute_difference_in_changes_between_members_as_percent_of_their_mean_size": 36.7}, "RPBE against r²SCAN+rVV10": {"on_each_member's_sign": {"agree": 2, "disagree": 0}, "on_each_pair's_order": {"agree": 0, "disagree": 1}, "mean_difference": -0.1, "mean_absolute_difference_as_percent_of_the_mean_size": 37.1, "mean_absolute_difference_in_changes_between_members_as_percent_of_their_mean_size": 153.3}}}, {"quantity": "the largest rise on the whole way from the reactants to the products, any desorption included, in eV", "methods_and_checks": ["Plane-wave PAW DFT on slabs in VASP 6.6.1, with no zero-point terms. A learned potential proposed the structures, r²SCAN+rVV10 converged them, and any other method is a single point on those. This sort of step missed our check against measurements. Against 4 measured apparent activation energies, of silanes with silica's OH and of water with Al–CH₃, with zero-point terms added, r²SCAN+rVV10 was off by 0.27 eV on average (31% of their mean size), and too low in 2. On the same structures the error was 0.26 eV (30%) in HSE06-D3(BJ), 0.28 eV (33%) in rev-vdW-DF2, 0.48 eV (56%) in RPBE. Of 5 differences over 0.3 eV between those cases, r²SCAN+rVV10 had the right sign in 3, and was off by 0.45 eV (55%) on average. One reference was measured in supercritical CO₂, and one is our slope through two measured rates. No barrier of a metal precursor, or on a nitride, was checked. As a rough test of energies, one molecule's ligand exchanges in r²SCAN+rVV10 released this share of a whole cycle's measured heat, which includes the film's condensation: 72% for Al₂O₃. These checks, and any counts of repeated searches, are from calculations in our DFT code, another code. On our DFT code's structures for 81 cases, VASP's barriers and energies differed from that code's by a mean 0.016 eV in r²SCAN+rVV10 (1.4% of their mean size), by 0.009 eV or less in HSE06-D3(BJ) and RPBE (under 1%), and by 0.031 eV in rev-vdW-DF2 (3%). In the 38 quickest of 64 cases that were repeated whole, r²SCAN+rVV10's values differed by a median 0.013 eV (1%). But three of those searches ended with another path or site, and had values up to fourfold, or 1.5 eV, apart. RPBE has no dispersion term, so can put a state that dispersion binds, as it does a large adsorbed molecule, far too high. The methods' agreement is therefore also counted without it."], "members": [{"member": "AlN(10-10), with one NH₂ on each top Al and one H on each top N", "note": "Its own record lists a doubt.", "r²SCAN+rVV10": 0.77, "HSE06-D3(BJ)": 0.73, "rev-vdW-DF2": 0.67, "RPBE": 0.62}, {"member": "α-cristobalite SiO₂(101) with 4.9 single silanols per nm²", "note": "Its own record lists a doubt.", "r²SCAN+rVV10": 0.47, "HSE06-D3(BJ)": 0.5, "rev-vdW-DF2": 0.48, "RPBE": 0.6}], "agreement": {"margin": 0.03, "all methods but RPBE": {"on_each_member's_sign": {"agree": 2, "disagree": 0}, "on_each_pair's_order": {"agree": 1, "disagree": 0}}, "all methods": {"on_each_member's_sign": {"agree": 2, "disagree": 0}, "on_each_pair's_order": {"agree": 0, "disagree": 0, "too_close_to_tell": 1}}, "HSE06-D3(BJ) against r²SCAN+rVV10": {"on_each_member's_sign": {"agree": 2, "disagree": 0}, "on_each_pair's_order": {"agree": 1, "disagree": 0}, "mean_difference": -0.005, "mean_absolute_difference_as_percent_of_the_mean_size": 5.6, "mean_absolute_difference_in_changes_between_members_as_percent_of_their_mean_size": 23.3}, "rev-vdW-DF2 against r²SCAN+rVV10": {"on_each_member's_sign": {"agree": 2, "disagree": 0}, "on_each_pair's_order": {"agree": 1, "disagree": 0}, "mean_difference": -0.045, "mean_absolute_difference_as_percent_of_the_mean_size": 8.9, "mean_absolute_difference_in_changes_between_members_as_percent_of_their_mean_size": 36.7}, "RPBE against r²SCAN+rVV10": {"on_each_member's_sign": {"agree": 2, "disagree": 0}, "on_each_pair's_order": {"agree": 0, "disagree": 0, "too_close_to_tell": 1}, "mean_difference": -0.01, "mean_absolute_difference_as_percent_of_the_mean_size": 22.6, "mean_absolute_difference_in_changes_between_members_as_percent_of_their_mean_size": 93.3}}}, {"quantity": "the saddle's energy from the gas, in eV", "methods_and_checks": ["Plane-wave PAW DFT on slabs in VASP 6.6.1, with no zero-point terms. A learned potential proposed the structures, r²SCAN+rVV10 converged them, and any other method is a single point on those. This sort of step missed our check against measurements. Against 4 measured apparent activation energies, of silanes with silica's OH and of water with Al–CH₃, with zero-point terms added, r²SCAN+rVV10 was off by 0.27 eV on average (31% of their mean size), and too low in 2. On the same structures the error was 0.26 eV (30%) in HSE06-D3(BJ), 0.28 eV (33%) in rev-vdW-DF2, 0.48 eV (56%) in RPBE. Of 5 differences over 0.3 eV between those cases, r²SCAN+rVV10 had the right sign in 3, and was off by 0.45 eV (55%) on average. One reference was measured in supercritical CO₂, and one is our slope through two measured rates. No barrier of a metal precursor, or on a nitride, was checked. As a rough test of energies, one molecule's ligand exchanges in r²SCAN+rVV10 released this share of a whole cycle's measured heat, which includes the film's condensation: 72% for Al₂O₃. These checks, and any counts of repeated searches, are from calculations in our DFT code, another code. On our DFT code's structures for 81 cases, VASP's barriers and energies differed from that code's by a mean 0.016 eV in r²SCAN+rVV10 (1.4% of their mean size), by 0.009 eV or less in HSE06-D3(BJ) and RPBE (under 1%), and by 0.031 eV in rev-vdW-DF2 (3%). In the 38 quickest of 64 cases that were repeated whole, r²SCAN+rVV10's values differed by a median 0.013 eV (1%). But three of those searches ended with another path or site, and had values up to fourfold, or 1.5 eV, apart. RPBE has no dispersion term, so can put a state that dispersion binds, as it does a large adsorbed molecule, far too high. The methods' agreement is therefore also counted without it."], "members": [{"member": "AlN(10-10), with one NH₂ on each top Al and one H on each top N", "note": "Its own record lists a doubt.", "r²SCAN+rVV10": 0.29, "HSE06-D3(BJ)": 0.26, "rev-vdW-DF2": 0.26, "RPBE": 0.54}, {"member": "α-cristobalite SiO₂(101) with 4.9 single silanols per nm²", "note": "Its own record lists a doubt.", "r²SCAN+rVV10": -0.26, "HSE06-D3(BJ)": -0.11, "rev-vdW-DF2": -0.2, "RPBE": 0.38}], "agreement": {"margin": 0.03, "all methods but RPBE": {"on_each_member's_sign": {"agree": 2, "disagree": 0}, "on_each_pair's_order": {"agree": 1, "disagree": 0}}, "all methods": {"on_each_member's_sign": {"agree": 1, "disagree": 1}, "on_each_pair's_order": {"agree": 1, "disagree": 0}}, "HSE06-D3(BJ) against r²SCAN+rVV10": {"on_each_member's_sign": {"agree": 2, "disagree": 0}, "on_each_pair's_order": {"agree": 1, "disagree": 0}, "mean_difference": 0.06, "mean_absolute_difference_as_percent_of_the_mean_size": 32.7, "mean_absolute_difference_in_changes_between_members_as_percent_of_their_mean_size": 32.7}, "rev-vdW-DF2 against r²SCAN+rVV10": {"on_each_member's_sign": {"agree": 2, "disagree": 0}, "on_each_pair's_order": {"agree": 1, "disagree": 0}, "mean_difference": 0.015, "mean_absolute_difference_as_percent_of_the_mean_size": 16.4, "mean_absolute_difference_in_changes_between_members_as_percent_of_their_mean_size": 16.4}, "RPBE against r²SCAN+rVV10": {"on_each_member's_sign": {"agree": 1, "disagree": 1}, "on_each_pair's_order": {"agree": 1, "disagree": 0}, "mean_difference": 0.445, "mean_absolute_difference_as_percent_of_the_mean_size": 161.8, "mean_absolute_difference_in_changes_between_members_as_percent_of_their_mean_size": 70.9}}}, {"quantity": "the adsorption energy, in eV", "methods_and_checks": ["Plane-wave PAW DFT on slabs in VASP 6.6.1, with no zero-point terms. A learned potential proposed the structures, r²SCAN+rVV10 converged them, and any other method is a single point on those. This sort of step missed our check against measurements. Against 4 measured apparent activation energies, of silanes with silica's OH and of water with Al–CH₃, with zero-point terms added, r²SCAN+rVV10 was off by 0.27 eV on average (31% of their mean size), and too low in 2. On the same structures the error was 0.26 eV (30%) in HSE06-D3(BJ), 0.28 eV (33%) in rev-vdW-DF2, 0.48 eV (56%) in RPBE. Of 5 differences over 0.3 eV between those cases, r²SCAN+rVV10 had the right sign in 3, and was off by 0.45 eV (55%) on average. One reference was measured in supercritical CO₂, and one is our slope through two measured rates. No barrier of a metal precursor, or on a nitride, was checked. As a rough test of energies, one molecule's ligand exchanges in r²SCAN+rVV10 released this share of a whole cycle's measured heat, which includes the film's condensation: 72% for Al₂O₃. These checks, and any counts of repeated searches, are from calculations in our DFT code, another code. On our DFT code's structures for 81 cases, VASP's barriers and energies differed from that code's by a mean 0.016 eV in r²SCAN+rVV10 (1.4% of their mean size), by 0.009 eV or less in HSE06-D3(BJ) and RPBE (under 1%), and by 0.031 eV in rev-vdW-DF2 (3%). In the 38 quickest of 64 cases that were repeated whole, r²SCAN+rVV10's values differed by a median 0.013 eV (1%). But three of those searches ended with another path or site, and had values up to fourfold, or 1.5 eV, apart. RPBE has no dispersion term, so can put a state that dispersion binds, as it does a large adsorbed molecule, far too high. The methods' agreement is therefore also counted without it."], "members": [{"member": "AlN(10-10), with one NH₂ on each top Al and one H on each top N", "note": "Its own record lists a doubt.", "r²SCAN+rVV10": -0.48, "HSE06-D3(BJ)": -0.47, "rev-vdW-DF2": -0.41, "RPBE": 0.1}, {"member": "α-cristobalite SiO₂(101) with 4.9 single silanols per nm²", "note": "Its own record lists a doubt.", "r²SCAN+rVV10": -0.74, "HSE06-D3(BJ)": -0.61, "rev-vdW-DF2": -0.68, "RPBE": -0.21}], "agreement": {"margin": 0.03, "all methods but RPBE": {"on_each_member's_sign": {"agree": 2, "disagree": 0}, "on_each_pair's_order": {"agree": 1, "disagree": 0}}, "all methods": {"on_each_member's_sign": {"agree": 1, "disagree": 1}, "on_each_pair's_order": {"agree": 1, "disagree": 0}}, "HSE06-D3(BJ) against r²SCAN+rVV10": {"on_each_member's_sign": {"agree": 2, "disagree": 0}, "on_each_pair's_order": {"agree": 1, "disagree": 0}, "mean_difference": 0.07, "mean_absolute_difference_as_percent_of_the_mean_size": 11.5, "mean_absolute_difference_in_changes_between_members_as_percent_of_their_mean_size": 46.2}, "rev-vdW-DF2 against r²SCAN+rVV10": {"on_each_member's_sign": {"agree": 2, "disagree": 0}, "on_each_pair's_order": {"agree": 1, "disagree": 0}, "mean_difference": 0.065, "mean_absolute_difference_as_percent_of_the_mean_size": 10.7, "mean_absolute_difference_in_changes_between_members_as_percent_of_their_mean_size": 3.8}, "RPBE against r²SCAN+rVV10": {"on_each_member's_sign": {"agree": 1, "disagree": 1}, "on_each_pair's_order": {"agree": 1, "disagree": 0}, "mean_difference": 0.555, "mean_absolute_difference_as_percent_of_the_mean_size": 91.0, "mean_absolute_difference_in_changes_between_members_as_percent_of_their_mean_size": 19.2}}}, {"quantity": "the reaction energy, in eV", "methods_and_checks": ["Plane-wave PAW DFT on slabs in VASP 6.6.1, with no zero-point terms. A learned potential proposed the structures, r²SCAN+rVV10 converged them, and any other method is a single point on those. This sort of step missed our check against measurements. Against 4 measured apparent activation energies, of silanes with silica's OH and of water with Al–CH₃, with zero-point terms added, r²SCAN+rVV10 was off by 0.27 eV on average (31% of their mean size), and too low in 2. On the same structures the error was 0.26 eV (30%) in HSE06-D3(BJ), 0.28 eV (33%) in rev-vdW-DF2, 0.48 eV (56%) in RPBE. Of 5 differences over 0.3 eV between those cases, r²SCAN+rVV10 had the right sign in 3, and was off by 0.45 eV (55%) on average. One reference was measured in supercritical CO₂, and one is our slope through two measured rates. No barrier of a metal precursor, or on a nitride, was checked. As a rough test of energies, one molecule's ligand exchanges in r²SCAN+rVV10 released this share of a whole cycle's measured heat, which includes the film's condensation: 72% for Al₂O₃. These checks, and any counts of repeated searches, are from calculations in our DFT code, another code. On our DFT code's structures for 81 cases, VASP's barriers and energies differed from that code's by a mean 0.016 eV in r²SCAN+rVV10 (1.4% of their mean size), by 0.009 eV or less in HSE06-D3(BJ) and RPBE (under 1%), and by 0.031 eV in rev-vdW-DF2 (3%). In the 38 quickest of 64 cases that were repeated whole, r²SCAN+rVV10's values differed by a median 0.013 eV (1%). But three of those searches ended with another path or site, and had values up to fourfold, or 1.5 eV, apart. RPBE has no dispersion term, so can put a state that dispersion binds, as it does a large adsorbed molecule, far too high. The methods' agreement is therefore also counted without it."], "members": [{"member": "AlN(10-10), with one NH₂ on each top Al and one H on each top N", "note": "Its own record lists a doubt.", "r²SCAN+rVV10": -0.68, "HSE06-D3(BJ)": -0.6, "rev-vdW-DF2": -0.66, "RPBE": -0.49}, {"member": "α-cristobalite SiO₂(101) with 4.9 single silanols per nm²", "note": "Its own record lists a doubt.", "r²SCAN+rVV10": -0.99, "HSE06-D3(BJ)": -0.85, "rev-vdW-DF2": -0.94, "RPBE": -0.61}], "agreement": {"margin": 0.03, "all methods but RPBE": {"on_each_member's_sign": {"agree": 2, "disagree": 0}, "on_each_pair's_order": {"agree": 1, "disagree": 0}}, "all methods": {"on_each_member's_sign": {"agree": 2, "disagree": 0}, "on_each_pair's_order": {"agree": 1, "disagree": 0}}, "HSE06-D3(BJ) against r²SCAN+rVV10": {"on_each_member's_sign": {"agree": 2, "disagree": 0}, "on_each_pair's_order": {"agree": 1, "disagree": 0}, "mean_difference": 0.11, "mean_absolute_difference_as_percent_of_the_mean_size": 13.2, "mean_absolute_difference_in_changes_between_members_as_percent_of_their_mean_size": 19.4}, "rev-vdW-DF2 against r²SCAN+rVV10": {"on_each_member's_sign": {"agree": 2, "disagree": 0}, "on_each_pair's_order": {"agree": 1, "disagree": 0}, "mean_difference": 0.035, "mean_absolute_difference_as_percent_of_the_mean_size": 4.2, "mean_absolute_difference_in_changes_between_members_as_percent_of_their_mean_size": 9.7}, "RPBE against r²SCAN+rVV10": {"on_each_member's_sign": {"agree": 2, "disagree": 0}, "on_each_pair's_order": {"agree": 1, "disagree": 0}, "mean_difference": 0.285, "mean_absolute_difference_as_percent_of_the_mean_size": 34.1, "mean_absolute_difference_in_changes_between_members_as_percent_of_their_mean_size": 61.3}}}]}